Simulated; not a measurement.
{"formula": "Ba2RhPd3In4", "space_group": "P-4m2", "property": "plasma frequency and Fermi velocity", "method": {"name": "r²SCAN", "program": "The DFT code and BoltzTraP2 26.3.1", "known_error": "In our tests on 28 metals, its plasma frequencies missed the measured ones by 13% in the median and were mostly too high, most of all in the magnets Fe and FeSn, at 1.7 and 2.6 times the measured."}, "notes": ["BoltzTraP2 interpolated the bands from 550 irreducible k-points. The sums over the Fermi surface are at 300 K, without spin–orbit coupling. The plasma frequency is Drude's, unscreened. All electrons are taken to have one mean free path λ, which isn't calculated. Correlations that make electrons heavier are left out."], "values": {"plasma_frequency_eV": 3.86, "rms_fermi_velocity_1e5_m_per_s": 4.41, "resistivity_times_mean_free_path_1e-16_ohm_m2": 16.6, "lowest_plasma_frequency_eV": 2.77, "highest_plasma_frequency_eV": 4.3, "resistivity_times_mean_free_path_along_best_axis_1e-16_ohm_m2": 12.8, "resistivity_times_mean_free_path_along_worst_axis_1e-16_ohm_m2": 41.0}, "structure": {"cell": {"a": 4.736, "c": 10.876}, "sites": [["Ba", "2g", 0, 0.5, 0.2363], ["Rh", "1a", 0, 0, 0], ["Pd", "1b", 0.5, 0.5, 0], ["Pd", "2g", 0, 0.5, 0.6291], ["In", "1c", 0.5, 0.5, 0.5], ["In", "1d", 0, 0, 0.5], ["In", "2g", 0, 0.5, 0.8826]], "relaxed_in": "r²SCAN", "starting_structure": "a calculated one from the Alexandria database"}, "ground_state": {"method": "r²SCAN", "program": "dft", "energy_above_hull_meV_per_atom": 31, "magnetic_order": "none"}, "notes_on_the_results": {"notes": ["The plasma frequency is 4.30 eV in the ab plane and 2.77 along c, with a root mean square of 3.86. On their own k-mesh, these sums have 0.71 states per eV and atom at the Fermi level.", "The resistivity times λ is 12.8 × 10⁻¹⁶ Ω m² in the ab plane and 41.0 along c, with a harmonic mean of 16.6."]}, "run_times": {"this_property": ["r²SCAN single point with band energies (10 atoms, 196 k-points, bands at 40 k-points): 37 s on 4 vCPUs (AMD EPYC).", "r²SCAN single point with band energies, 6 runs (10 atoms, 196 k-points): from 18 s (bands at 93 k-points) to 53 s (bands at 320 k-points) on 16 vCPUs, summing to 3.5 min.", "BoltzTraP2, band interpolation and Boltzmann transport, 4 runs (10 atoms, 10 bands): from 4 s (40 irreducible k-points) to 7 s (550 irreducible k-points) on 4 vCPUs (AMD EPYC), summing to 23 s.", "Together these used 61 vCPU-minutes."]}}